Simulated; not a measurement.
{"formula": "LiBa2Pt", "space_group": "R3m", "property": "electric field gradients and quadrupole couplings", "method": {"name": "r²SCAN+rVV10", "program": "our DFT code", "known_error": "In our tests on 74 crystals, none a known magnet or with a U, 83 quadrupole couplings lay typically 10% from the measured ones, but small ones can be far off, and in four salts with nearly degenerate d orbitals Fe's Mössbauer splittings were mostly 1.6 to 3 times too large."}, "notes": ["The gradients are for atoms at rest. Vzz is the tensor's principal value of largest size. A coupling is the size of eQVzz/h, for the isotope's tabulated quadrupole moment Q (Stone, IAEA, INDC(NDS)-0833, 2021). A site's number counts its element's sites in the structure's order. The gradients are calculated with harder PAW data than usual, which can change the gradients at elements other than Pt by about a tenth.", "Spin–orbit coupling is left out, which can move the gradients at and beside Pt. In our tests it moved some heavy elements' by next to nothing, and Bi's in Bi₂Se₃ by over half.", "The gradient at Pt is what is left of large parts that cancel. In our repeats of gradients over 0.3 × 10²¹ V/m² that passed our other checks, our DFT code's and VASP's sizes differed by over a quarter at 3 of 36 sites of Pd and 12 of 55 of Pt.", "The gradients are those of the magnetic state, whose order, uneven filling of the orbitals or slight distortion can give a site a gradient or an asymmetry that the structure's symmetry forbids. Where it makes a site's atoms differ, the largest is given. An NQR line leaves out the hyperfine field of that order, which would split it."], "caution": "The crystal's structure or ground state is in some doubt; see the notes after the results.", "structure": {"cell": {"a": 4.516, "c": 24.414}, "sites": [["Li", "3a", 0, 0, 0], ["Ba", "3a", 0, 0, 0.2479], ["Ba", "3a", 0, 0, 0.419], ["Pt", "3a", 0, 0, 0.6661]], "relaxed_in": "r²SCAN+rVV10", "starting_structure": "a calculated one from the Alexandria database"}, "values": {"sites": {"Li": {"Vzz_1e21_V_per_m2": 0.2, "asymmetry": 0.0, "isotope": "7Li", "quadrupole_coupling_size_MHz": 0.194, "highest_NQR_line_MHz": 0.097}, "Ba1": {"Vzz_1e21_V_per_m2": -1.47, "asymmetry": 0.0, "isotope": "137Ba", "quadrupole_coupling_size_MHz": 8.39, "highest_NQR_line_MHz": 4.2}, "Ba2": {"Vzz_1e21_V_per_m2": -0.46, "asymmetry": 0.0, "isotope": "137Ba", "quadrupole_coupling_size_MHz": 2.62, "highest_NQR_line_MHz": 1.31}}}, "ground_state": {"method": "r²SCAN+rVV10", "program": "our DFT code", "energy_above_hull_meV_per_atom": 39, "magnetic_order": "ferromagnetic", "kind_of_order_is_decided_in_this_method": false}, "notes_on_the_results": {"notes": ["By Löwdin's projections, Pt's d orbitals hold 9.29 electrons, and dxy + dx²−y² − (dxz + dyz)/2 − dz² is +0.01, with z along the axis of Vzz. These counts move charge from anions to cations, so they compare only between sites with like neighbours, and to about 0.03 electron. A positive imbalance makes Vzz more positive, but uneven p orbitals, which aren't counted, often outweigh it.", "At Li, Ba1 and Ba2, a coarser mesh of k-points may change the gradient by up to a quarter, or by 0.04 × 10²¹ V/m² where it is small.", "The remaining notes are on the crystal's structure and ground state.", "The magnetic order is undecided, since a rougher run with opposed spins, which are slight within the atomic spheres, ended near or below parallel spins and wasn't followed up. DFT often gives a metal weak moments that the real one lacks, so this one's may not be real."]}, "run_times": {"this_property": ["Our DFT code, r²SCAN+rVV10 single point with electric field gradients (4 atoms, 8,000 k-points, spin-polarised, 800 eV cutoff): 21 min on 32 vCPUs (Intel Xeon).", "Our DFT code, r²SCAN+rVV10 single point with electric field gradients (4 atoms, 2,916 k-points, spin-polarised, 800 eV cutoff): 6.8 min on 16 vCPUs (Intel Xeon).", "Our DFT code, r²SCAN+rVV10 single point (4 atoms, 1,728 k-points, spin-polarised): 4.4 min on 16 vCPUs (Intel Xeon).", "Together these used 14 vCPU-hours."]}}